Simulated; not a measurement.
{"formula": "Cs2ZrCl6", "space_group": "Fm-3m", "property": "spin–orbit splittings at the band edges", "method": {"name": "r²SCAN with spin–orbit coupling", "program": "dft", "known_error": "In our tests on 11 semiconductors with no atom heavier than tellurium, r²SCAN's split-off energies were typically 5% under the measured ones (in Carrier and Wei, arXiv:cond-mat/0403409), while its gaps are usually too narrow, and its spin splittings have had only one test against measurement (Sakano et al., arXiv:1205.3005)."}, "notes": ["The bands, and so the gap, were made self-consistent with spin–orbit coupling, with no atom moved.", "The crystal has an inversion, which with time reversal keeps every level twofold, so no band's spins are split.", "The remaining notes are on the crystal's structure and ground state.", "The gap of a halide in r²SCAN+rVV10 is typically 25 to 35% too narrow, by our tests."], "values": {"r²SCAN_gap_without_the_coupling_eV": 4.05, "r²SCAN_gap_with_the_coupling_eV": 4.03, "valence_top_at": "Γ", "conduction_bottom_at": "X", "valence_spin_splitting_meV": 0, "valence_spin_splitting_coefficient_α_eV_Å": 0, "conduction_spin_splitting_meV": 0, "conduction_spin_splitting_coefficient_α_eV_Å": 0}, "measured": ["Measured on Cs2ZrCl6 (Fm-3m): optical gap 4.77 eV (nanostructure, UV-visible absorption onset)."], "structure": {"cell": {"a": 10.312}, "sites": [["Cs", "8c", 0.25, 0.25, 0.25], ["Zr", "4a", 0, 0, 0], ["Cl", "24e", 0.24, 0, 0]], "relaxed_in": "r²SCAN+rVV10", "starting_structure": "a measured one from the Crystallography Open Database"}, "ground_state": {"method": "r²SCAN+rVV10", "program": "dft", "energy_above_hull_meV_per_atom": 0, "magnetic_order": "none"}, "notes_on_the_results": {"notes": ["Without the coupling, the valence edge at Γ is a threefold level. With it, the second pair of levels there lies under 1 meV lower than the first, and the third 65 meV lower. The closest fit to one threefold level has a split-off energy of 65 meV. That doesn't count as a value, since without the coupling another level lies only 183 meV beyond it, and may be among those pairs.", "Without the coupling, the conduction edge isn't a threefold level that lies clear of the other bands, so it gets no split-off energy."]}, "run_times": {"this_property": ["r²SCAN single point, 2 runs (9 atoms): 5 s (4×4×4 k-mesh) and 6 s (5×5×5 k-mesh) on 4 vCPUs (AMD EPYC).", "r²SCAN single point with band energies, 2 runs (9 atoms, 4×4×4 k-mesh): 6 s (bands at 6 k-points) and 8 s (bands at 21 k-points) on 4 vCPUs (AMD EPYC).", "r²SCAN+SOC single point with band energies (9 atoms, 4×4×4 k-mesh, with a search for the band edges over many further k-points): 9 s on 16 vCPUs (AMD EPYC).", "Together these used 4.1 vCPU-minutes."]}}